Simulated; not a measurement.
{"formula": "Ba3Pt4Al4", "space_group": "Cmcm", "property": "phonon spectrum", "method": {"name": "harmonic phonons by finite displacements in r²SCAN", "program": "The DFT code for the forces and phonopy 4.13 for the interpolation, with our own scripts for the force constants and sums", "known_error": "In our tests on crystals that r²SCAN makes metals without moments, the entropy at 298 K was typically 2% from the measured one and at worst 13% too low (13 crystals), the highest optical frequency at Γ, without any longitudinal shift, typically 4% and at worst 14% (14), and the zone's boundary wasn't tested."}, "notes": ["The force constants are from frozen waves at 6 distinct wavevectors, on a superlattice that is at least 13 Å across. The softest waves were calculated again with more k-points.", "The electrons are smeared by 0.15 eV, which weakens any anomaly that comes from the Fermi surface.", "The sums over the modes are given whether or not the crystal survives to each temperature, and leave out anharmonicity, thermal expansion and the electrons' part.", "The k-points can move a metal's low modes far: in our tests a denser mesh raised one by half in one metal, and made a large imaginary one real in another.", "An instability that the Fermi surface causes between the calculated wavevectors could be missed, as could a weak one to a uniform strain.", "The Debye temperature is that of a Debye spectrum with the same mean frequency, and can lie far from the usual one, which rests on the sound waves.", "The dispersion's lines are in the reciprocal axes of the conventional cell, and run from Γ up to the wave that doubles the primitive cell. A point with * is interpolated, which is least sure for the lowest branches, and can make a real mode imaginary.", "Wavevectors q are in the reciprocal axes of the conventional cell.", "The values leave out spin–orbit coupling."], "values": {"has_imaginary_modes": false, "highest_frequency_cm-1": 357, "optical_frequencies_at_gamma_cm-1": [19, 24, 36, 41, 43, 44, 48, 50, 55, 56, 60, 61, 63, 64, 71, 71, 72, 72, 75, 79, 79, 81, 81, 84, 84, 87, 87, 90, 91, 91, 92, 94, 98, 102, 103, 104, 104, 106, 106, 216, 221, 223, 227, 241, 241, 242, 244, 257, 259, 265, 266, 275, 278, 282, 289, 301, 305, 316, 319, 321, 323, 343, 345], "frequencies_at_zone_boundary_cm-1": {"q = (0, 0, 1/2)": [7, 7, 22, 22, 30, 30, 44, 44, 51, 51, 51, 51, 55, 55, 60, 60, 67, 67, 68, 68, 73, 73, 78, 78, 80, 80, 84, 84, 87, 87, 89, 89, 94, 94, 102, 102, 103, 103, 104, 104, 105, 105, 219, 219, 225, 225, 241, 241, 242, 242, 258, 258, 266, 266, 278, 278, 284, 284, 302, 302, 319, 319, 321, 321, 343, 343], "q = (1, 0, 0)": [18, 21, 21, 41, 44, 47, 48, 48, 50, 51, 53, 55, 55, 56, 65, 67, 67, 69, 69, 70, 74, 75, 76, 76, 78, 79, 82, 84, 85, 87, 88, 92, 93, 94, 95, 98, 98, 102, 102, 105, 118, 123, 216, 220, 231, 232, 239, 241, 243, 244, 259, 259, 261, 263, 269, 273, 275, 282, 303, 306, 308, 310, 311, 321, 355, 357], "q = (1, 0, 1/2)": [21, 21, 42, 42, 45, 45, 46, 46, 48, 48, 53, 53, 55, 55, 64, 64, 67, 67, 70, 70, 71, 71, 77, 77, 78, 78, 86, 86, 86, 86, 89, 89, 94, 94, 96, 96, 103, 103, 104, 104, 120, 120, 216, 216, 232, 232, 241, 241, 243, 243, 260, 260, 262, 262, 272, 272, 276, 276, 302, 302, 309, 309, 317, 317, 356, 356], "q = (1/2, 1/2, 0)": [22, 31, 37, 37, 39, 40, 43, 45, 53, 57, 58, 58, 60, 60, 65, 65, 66, 68, 70, 72, 73, 75, 77, 78, 81, 81, 83, 84, 84, 86, 87, 89, 90, 92, 95, 96, 98, 101, 102, 103, 110, 115, 216, 221, 228, 228, 238, 238, 244, 246, 257, 259, 261, 264, 274, 278, 281, 286, 302, 305, 310, 313, 318, 323, 351, 351], "q = (1/2, 1/2, 1/2)": [29, 29, 33, 33, 43, 43, 49, 49, 53, 53, 56, 56, 61, 61, 62, 62, 68, 68, 72, 72, 74, 74, 76, 76, 78, 78, 82, 82, 86, 86, 89, 89, 92, 92, 97, 97, 101, 101, 103, 103, 112, 112, 218, 218, 228, 228, 238, 238, 245, 245, 258, 258, 263, 263, 276, 276, 282, 282, 303, 303, 313, 313, 322, 322, 350, 350]}, "dispersion_cm-1": {"(ζ, 0, 0)": {"ζ = 0": [0, 0, 0, 19, 24, 36, 41, 43, 44, 48, 50, 55, 56, 61, 61, 63, 64, 71, 71, 72, 72, 75, 79, 79, 81, 81, 84, 84, 87, 87, 90, 91, 91, 93, 94, 98, 103, 103, 104, 104, 106, 106, 217, 221, 223, 227, 241, 241, 242, 244, 257, 259, 265, 266, 275, 278, 282, 289, 301, 305, 316, 319, 321, 323, 343, 345], "ζ = 1/2*": [17, 20, 21, 34, 36, 39, 43, 46, 47, 48, 52, 54, 59, 60, 61, 64, 65, 66, 73, 73, 75, 76, 77, 79, 80, 81, 82, 83, 87, 88, 90, 90, 91, 94, 95, 96, 96, 102, 102, 105, 111, 115, 216, 221, 227, 228, 239, 240, 244, 245, 257, 260, 262, 264, 273, 277, 278, 286, 302, 305, 312, 313, 314, 324, 351, 351], "ζ = 1": [18, 21, 21, 41, 44, 47, 48, 48, 50, 51, 53, 55, 55, 56, 65, 67, 67, 69, 69, 70, 74, 75, 76, 76, 78, 79, 82, 84, 85, 87, 88, 92, 93, 94, 95, 98, 98, 102, 102, 105, 118, 123, 216, 220, 231, 232, 239, 241, 243, 244, 259, 259, 261, 263, 269, 273, 275, 282, 303, 306, 308, 310, 311, 321, 355, 357]}, "(0, ζ, 0)": {"ζ = 0": [0, 0, 0, 19, 24, 36, 41, 43, 44, 48, 50, 55, 56, 61, 61, 63, 64, 71, 71, 72, 72, 75, 79, 79, 81, 81, 84, 84, 87, 87, 90, 91, 91, 93, 94, 98, 103, 103, 104, 104, 106, 106, 217, 221, 223, 227, 241, 241, 242, 244, 257, 259, 265, 266, 275, 278, 282, 289, 301, 305, 316, 319, 321, 323, 343, 345], "ζ = 1/2*": [11, 28, 32, 40, 44, 44, 44, 51, 54, 56, 57, 58, 60, 60, 61, 63, 66, 67, 70, 73, 76, 76, 76, 78, 80, 81, 81, 82, 85, 85, 87, 91, 93, 95, 96, 97, 98, 98, 98, 104, 111, 117, 216, 221, 227, 229, 237, 238, 243, 245, 258, 260, 262, 265, 273, 278, 280, 285, 302, 305, 312, 315, 316, 321, 349, 353], "ζ = 1": [18, 21, 21, 41, 44, 47, 48, 48, 50, 51, 53, 55, 55, 56, 65, 67, 67, 69, 69, 70, 74, 75, 76, 76, 78, 79, 82, 84, 85, 87, 88, 92, 93, 94, 95, 98, 98, 102, 102, 105, 118, 123, 216, 220, 231, 232, 239, 241, 243, 244, 259, 259, 261, 263, 269, 273, 275, 282, 303, 306, 308, 310, 311, 321, 355, 357]}, "(0, 0, ζ)": {"ζ = 0": [0, 0, 0, 19, 24, 36, 41, 43, 44, 48, 50, 55, 56, 61, 61, 63, 64, 71, 71, 72, 72, 75, 79, 79, 81, 81, 84, 84, 87, 87, 90, 91, 91, 93, 94, 98, 103, 103, 104, 104, 106, 106, 217, 221, 223, 227, 241, 241, 242, 244, 257, 259, 265, 266, 275, 278, 282, 289, 301, 305, 316, 319, 321, 323, 343, 345], "ζ = 1/4*": [2, 11, 12, 23, 29, 32, 33, 46, 49, 51, 51, 55, 56, 57, 58, 64, 65, 67, 71, 71, 72, 75, 76, 79, 81, 81, 83, 84, 86, 88, 88, 89, 93, 94, 98, 99, 103, 103, 104, 104, 105, 106, 217, 221, 223, 226, 241, 241, 242, 243, 257, 259, 266, 266, 276, 278, 282, 287, 301, 304, 318, 319, 320, 323, 343, 344], "ζ = 1/2": [7, 7, 22, 22, 30, 30, 44, 44, 51, 51, 51, 51, 55, 55, 60, 60, 67, 67, 68, 68, 73, 73, 78, 78, 80, 80, 84, 84, 87, 87, 89, 89, 94, 94, 102, 102, 103, 103, 104, 104, 105, 105, 219, 219, 225, 225, 241, 241, 242, 242, 258, 258, 266, 266, 278, 278, 284, 284, 302, 302, 319, 319, 321, 321, 343, 343]}}, "density_of_states": {"bin_width_cm-1": 20, "percent_of_modes": [1, 7, 13, 17, 18, 8, 0, 0, 0, 0, 2, 6, 6, 7, 2, 8, 2, 3]}, "mean_frequency_cm-1": 145, "mean_frequency_by_element_cm-1": {"Ba": 73, "Pt": 81, "Al": 264}, "debye_temperature_of_the_mean_frequency_K": 279, "widest_gap_cm-1": 93, "branch_groups": [{"branches": 42, "range_cm-1": [0, 123], "kinetic_energy_percent": {"Pt": 55, "Ba": 42}}, {"branches": 8, "range_cm-1": [216, 246], "kinetic_energy_percent": {"Al": 94}}, {"branches": 8, "range_cm-1": [257, 289], "kinetic_energy_percent": {"Al": 95}}, {"branches": 6, "range_cm-1": [301, 325], "kinetic_energy_percent": {"Al": 96}}, {"branches": 2, "range_cm-1": [343, 357], "kinetic_energy_percent": {"Al": 97}}], "zero_point_energy_meV_per_atom": 27.0, "vibrational_free_energy_meV_per_atom": {"50 K": 25, "100 K": 18, "200 K": -8, "298 K": -46, "600 K": -204, "1000 K": -474}, "vibrational_entropy_J_per_K_mol_atoms": {"50 K": 8.3, "100 K": 18.3, "200 K": 32.1, "298 K": 41.3, "600 K": 58.2, "1000 K": 70.8}, "isochoric_heat_capacity_J_per_K_mol_atoms": {"50 K": 11.4, "100 K": 17.3, "200 K": 22.1, "298 K": 23.5, "600 K": 24.6, "1000 K": 24.8}, "isochoric_specific_heat_at_298_K_J_per_g_K": 0.199, "mean_on_site_force_constant_N_per_m": {"Ba": 51, "Pt": 99, "Al": 117}, "rms_displacement_along_one_axis_at_298_K_Å": {"Ba": 0.145, "Pt": 0.117, "Al": 0.113}, "rms_displacement_along_one_axis_at_0_K_Å": {"Ba": 0.046, "Pt": 0.037, "Al": 0.053}, "rms_displacement_by_axis_at_298_K_Å": {"Ba": {"a": 0.127, "b": 0.162, "c": 0.143}, "Pt": {"a": 0.112, "b": 0.119, "c": 0.119}, "Al": {"a": 0.104, "b": 0.116, "c": 0.119}}}, "structure": {"cell": {"a": 10.707, "b": 8.179, "c": 12.011}, "sites": [["Ba", "4c", 0, 0.0085, 0.25], ["Ba", "8e", 0.22, 0, 0], ["Pt", "8f", 0, 0.3113, 0.5735], ["Pt", "8g", 0.189, 0.3322, 0.25], ["Al", "8f", 0, 0.385, 0.1273], ["Al", "8g", 0.1328, 0.6333, 0.25]], "relaxed_in": "r²SCAN", "starting_structure": "a calculated one from the Materials Project"}, "ground_state": {"method": "r²SCAN", "program": "dft", "energy_above_hull_meV_per_atom": 16, "magnetic_order": "none"}, "notes_on_the_results": {"notes": ["The zone's boundary is listed only where a wave doubles the cell. The softest mode there has 58% of its kinetic energy on Pt and 33% on Ba, and moves the atoms mostly along b."]}, "run_times": {"this_property": ["r²SCAN single point, 141 runs: from 42 s (22 atoms, 192 k-points) to 17 min (44 atoms, 192 k-points) on 16 vCPUs, summing to 12 h.", "phonopy, phonon spectrum and thermal properties from given force constants (22 atoms): 2 s on 4 vCPUs (AMD EPYC).", "phonopy, phonon density of states from given force constants (22 atoms): 2 s on 4 vCPUs (AMD EPYC).", "phonopy, phonon dispersion from given force constants (22 atoms): 2 s on 4 vCPUs (AMD EPYC).", "Together these used 188 vCPU-hours."]}}